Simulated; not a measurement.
{"formula": "NaLi2YAs2", "space_group": "P-3m1", "property": "effective masses", "method": {"name": "r²SCAN without spin–orbit coupling or phonons, as the bare bands' conductivity masses, averaged over each edge's carriers at 300 K", "program": "The DFT code and BoltzTraP2 26.3.1", "known_error": "In our tests against HSE06 with spin–orbit coupling, r²SCAN's mean masses were 8% off for the electrons of 12 semiconductors and 13% off for the holes of nine, which were mostly too light."}, "notes": ["A carrier's mass is the harmonic mean over directions.", "The distance to the next band is the least at one k-point, among the states within 0.1 eV of the edge."], "values": {"electron_mass_mₑ": 0.5, "electron_masses_by_direction_mₑ": {"in the ab plane": 0.41, "along c": 0.84}, "electron_density_of_states_mass_mₑ": 1.4, "effective_density_of_conduction_states_at_300_K_per_cm3": 3.9e+19, "conduction_bottom_at": "L", "distance_to_the_next_conduction_band_eV": 1.86, "hole_mass_mₑ": 0.31, "hole_masses_by_direction_mₑ": {"in the ab plane": 1.2, "along c": 0.13}, "hole_density_of_states_mass_mₑ": 0.57, "effective_density_of_valence_states_at_300_K_per_cm3": 1.1e+19, "valence_top_at": "Γ", "distance_to_the_next_valence_band_eV": 0.2}, "structure": {"cell": {"a": 4.3, "c": 7.105}, "sites": [["Na", "1a", 0, 0, 0], ["Li", "2d", "1/3", "2/3", 0.1748], ["Y", "1b", 0, 0, 0.5], ["As", "2d", "1/3", "2/3", 0.7386]], "relaxed_in": "r²SCAN", "starting_structure": "a calculated one, made by putting other elements into a structure from the Materials Project or the Crystallography Open Database and relaxing it with the learned potential PET-OMat"}, "ground_state": {"method": "r²SCAN", "program": "dft", "energy_above_hull_meV_per_atom": 7, "magnetic_order": "none"}, "notes_on_the_results": {"notes": ["The remaining notes are on the crystal's structure and ground state.", "At its size, the gap in r²SCAN is typically 20 to 40% too narrow, by our tests, and can be under half the real one."]}, "run_times": {"this_property": ["r²SCAN single point with band energies, 6 runs (6 atoms, 243 k-points): from 5 s (bands at 69 k-points) to 31 s (bands at 320 k-points) on 4 vCPUs (Intel Xeon), summing to 83 s.", "BoltzTraP2, band interpolation and Boltzmann transport (6 atoms, 4 bands, 630 irreducible k-points): 38 s on 4 vCPUs (Intel Xeon).", "Together these used 8.1 vCPU-minutes."]}}